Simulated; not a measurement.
{"formula": "KGaBiH", "space_group": "P3m1", "property": "electric field gradients and quadrupole couplings", "method": {"name": "r²SCAN+rVV10", "program": "dft", "known_error": "In our tests on 74 crystals, 83 quadrupole couplings of various elements lay typically 10% from the measured ones, and within 25% four times in five, though small ones can be far off."}, "notes": ["The gradients are for atoms at rest. Vzz is the tensor's principal value of largest size. A coupling is the size of eQVzz/h, for the isotope's tabulated quadrupole moment Q (Stone, IAEA, INDC(NDS)-0833, 2021, and for Bi arXiv:2503.19488). The gradients are calculated with harder PAW data than usual, which can change the gradients at elements other than Bi by about a tenth.", "Spin–orbit coupling is left out, which can move the gradients at and beside Bi. In our tests it moved some heavy elements' by next to nothing, and Bi's in Bi₂Se₃ by over half.", "Our tests had no ²H.", "The remaining notes are on the crystal's structure and ground state.", "Without spin–orbit coupling, the gap in r²SCAN+rVV10 of a compound of Pb, Bi or Po can be far wider than the real one, as it is in PbTe and Bi₂Te₃.", "With spin–orbit coupling a gap in r²SCAN+rVV10 is usually too narrow, so it needn't be nearer the real one than the gap without."], "values": {"sites": {"K": {"Vzz_1e21_V_per_m2": 0.66, "asymmetry": 0.0, "isotope": "39K", "quadrupole_coupling_size_MHz": 0.969, "highest_NQR_line_MHz": 0.485}, "Ga": {"Vzz_1e21_V_per_m2": -5.18, "asymmetry": 0.0, "isotope": "69Ga", "quadrupole_coupling_size_MHz": 21.4, "highest_NQR_line_MHz": 10.7}, "Bi": {"Vzz_1e21_V_per_m2": -42.9, "asymmetry": 0.0, "Vzz_axis": "along c", "isotope": "209Bi", "quadrupole_coupling_size_MHz": 438, "highest_NQR_line_MHz": 72.9}, "H": {"Vzz_1e21_V_per_m2": 0.74, "asymmetry": 0.0, "isotope": "2H", "quadrupole_coupling_size_MHz": 0.051, "highest_NQR_line_MHz": 0.038}}}, "structure": {"cell": {"a": 4.448, "c": 5.894}, "sites": [["K", "1a", 0, 0, 0], ["Ga", "1b", "1/3", "2/3", 0.3875], ["Bi", "1c", "2/3", "1/3", 0.5565], ["H", "1b", "1/3", "2/3", 0.1105]], "relaxed_in": "r²SCAN+rVV10", "starting_structure": "a calculated one from the Alexandria database"}, "ground_state": {"method": "r²SCAN+rVV10", "program": "dft", "energy_above_hull_meV_per_atom": 0, "magnetic_order": "none"}, "notes_on_the_results": {"notes": ["By Löwdin's projections, Bi's p orbital along the axis of Vzz holds 1.45 electrons, and the two across it 1.08 each on average. These counts move charge from anions to cations, so they compare only between sites with like neighbours, and to about 0.03 electron. In our tests such counts followed large changes of a gradient, but not always those of about 10%."]}, "run_times": {"this_property": ["r²SCAN+rVV10 single point with electric field gradients (4 atoms, 525 k-points, 800 eV cutoff): 40 s on 4 vCPUs (Intel Xeon).", "r²SCAN+rVV10 single point (4 atoms, 525 k-points): 13 s on 4 vCPUs (Intel Xeon).", "Together these used 3.5 vCPU-minutes."]}}